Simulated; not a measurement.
{"formula": "Pt2Cu5", "space_group": "C2/c", "property": "orbital make-up of the electronic states", "method": {"name": "r²SCAN, with Löwdin's projections of the states", "program": "our DFT code", "known_error": "In our tests on 61 crystals, our DFT code and VASP agreed within 0.05 eV on a centre and 1 point on a share nine times in ten, but another choice of orbitals often changes a share by 10 to 60% of itself, and typically moves a centre by 0.1 eV, or by 0.3 for an early metal's d and 0.7 for a metal's p."}, "notes": ["Our DFT code projects the states on free atoms' orbitals, made orthogonal by Löwdin's method, and our own script averages over energy, so counts and shares are approximate.", "A shell's centre is the mean energy of the middle 80% of its filled states, over all its element's atoms, and its marks are the means around their 10% and 90% points. Its count includes its share of the bonds, so a formally empty shell has one too.", "Energies are from the Fermi level, and states are counted down to −12 eV. A shell may have gaps between its marks, so its centre is a mean and needn't be a level. Weight in a distant band can pull a mark far out, and the centre too.", "Densities of states are of both spins, and are converged to about 5%, except beside narrow peaks and in dips. Those at the Fermi level are averaged over about 0.1 eV, so beside a steep edge they take in its tail.", "These states are calculated without spin–orbit coupling, which would split Pt 5d."], "caution": "Some of these results are doubtful; see the notes after them.", "structure": {"cell": {"a": 11.684, "b": 4.47, "c": 6.821, "beta": 92.86}, "sites": [["Pt", "8f", 0.0766, 0.1786, 0.1048], ["Cu", "4e", 0, 0.6744, 0.25], ["Cu", "8f", 0.1478, 0.3282, 0.463], ["Cu", "8f", 0.2145, 0.169, 0.8165]], "relaxed_in": "r²SCAN", "starting_structure": "a calculated one from the Alexandria database"}, "values": {"filled_shells": {"Pt 5d": {"electrons_per_atom": 9.2, "centre_eV": -3.21, "lower_mark_eV": -5.5, "upper_mark_eV": -0.8}, "Cu 3d": {"electrons_per_atom": 9.8, "centre_eV": -2.64, "lower_mark_eV": -4.4, "upper_mark_eV": -1.3}}, "states_at_the_fermi_level_per_eV_per_atom": 0.32, "mean_states_per_eV_per_atom_in_ranges_from_the_fermi_level": {"−1.5 to 0 eV": 1.23, "−0.3 to 0 eV": 0.36, "0 to 0.3 eV": 0.3, "0 to 1.5 eV": 0.3}, "shares_at_the_fermi_level_percent": {"Pt 5d": 30, "Cu 3d": 28, "the rest": 42}, "states_at_the_fermi_level_per_eV_per_atom_of_its_element": {"Pt 5d": 0.33, "Cu 3d": 0.13}}, "ground_state": {"method": "r²SCAN", "program": "our DFT code", "energy_above_hull_meV_per_atom": 45, "magnetic_order": "none"}, "notes_on_the_results": {"notes": ["Within 1.5 eV of the Fermi level the density of states, per eV and atom and averaged over about 0.1 eV, is highest (2.39) at the lower end of that range. Within 1.5 eV of the Fermi level it is lowest (0.27) at the upper end of that range.", "The rest of the states lies in shells that aren't named, such as most elements' outer s, or in no orbital, as between the atoms. At the Fermi level it is so large that the named shells are a poor description. Most metals' empty p shells aren't projected on, so their neighbours' counts and shares take in part of that weight.", "The remaining notes are on the crystal's structure and ground state.", "Another structure of this formula, one from Alexandria in space group C2/m, lies 9 meV per atom below the crystal."]}, "run_times": {"this_property": ["Our DFT code, r²SCAN single point with density of states (14 atoms, 405 k-points, 2,560-point k-mesh for the density of states): 3.6 min on 16 vCPUs (Intel Xeon)."]}}